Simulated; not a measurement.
{"formula": "Tl3As2Br9", "space_group": "Cm", "property": "spin–orbit splittings at the band edges", "method": {"name": "r²SCAN with spin–orbit coupling", "program": "dft", "known_error": "In our tests on 11 semiconductors with no atom heavier than tellurium, r²SCAN's split-off energies were typically 5% under the measured ones (in Carrier and Wei, arXiv:cond-mat/0403409), while its gaps are usually too narrow, and its spin splittings have had only one test against measurement (Sakano et al., arXiv:1205.3005)."}, "notes": ["The bands, and so the gap, were made self-consistent with spin–orbit coupling, with no atom moved.", "Coordinates of k are in the reciprocal axes of the conventional cell.", "The remaining notes are on the crystal's structure and ground state.", "Without spin–orbit coupling, the gap in r²SCAN+rVV10 of a halide of Tl or Pb is typically about 10% too narrow."], "caution": "The crystal's structure or ground state is in some doubt; see the notes after the results.", "structure": {"cell": {"a": 12.826, "b": 7.352, "c": 9.228, "beta": 90.37}, "sites": [["Tl", "2a", 0, 0, 0], ["Tl", "2a", 0.3242, 0, 0.6803], ["Tl", "2a", 0.6759, 0, 0.2916], ["As", "2a", 0.3336, 0, 0.1863], ["As", "2a", 0.6571, 0, 0.7974], ["Br", "2a", 0.164, 0, 0.322], ["Br", "2a", 0.5091, 0, 0.0168], ["Br", "2a", 0.8075, 0, 0.6317], ["Br", "4b", 0.0636, 0.2492, 0.6711], ["Br", "4b", 0.2604, 0.2509, 0.9792], ["Br", "4b", 0.4115, 0.2484, 0.3318]], "relaxed_in": "r²SCAN+rVV10", "starting_structure": "a guess, made by putting other elements into another crystal's structure, and relaxing or resizing it with learned potentials"}, "values": {"r²SCAN_gap_without_the_coupling_eV": 2.07, "r²SCAN_gap_with_the_coupling_eV": 2.02, "valence_top_at": "near k = (0.04, 0.21, 0)", "conduction_bottom_at": "Γ", "valence_spin_splitting_meV": 34, "conduction_spin_splitting_meV": 0, "conduction_spin_splitting_coefficient_α_eV_Å": 0.06}, "ground_state": {"method": "r²SCAN+rVV10", "program": "dft", "energy_above_hull_meV_per_atom": 0, "magnetic_order": "none"}, "notes_on_the_results": {"notes": ["Without the coupling, neither edge is a threefold level that lies clear of the other bands, so no split-off energy is given.", "Spins at the valence edge: the band's two branches lie 34 meV apart. The edge lies 0.179 Å⁻¹ from Γ, where time reversal makes them meet, and 49 meV higher than the band there. That is more than the splitting, so the edge has been moved by something else, and no linear coefficient describes it. Close to Γ the band's branches part by 2αk, with α of 0.12 eV Å along [0 1 0], 0.05 along [1 0 −2], and next to nothing at right angles to both, which doesn't count as the edge's.", "Spins at the conduction edge: the band's two branches lie within 1 meV of each other. Near Γ they part by 2αk, with a linear coefficient α of 0.06 eV Å roughly along [0 0 1] and next to nothing across it. The spins keep mostly to one axis, along [0 1 0]. Their component along it makes up 99% of their squared length, with each direction of k weighted by its splitting squared. Rashba's pattern makes up 58% of the spins' squared length, with the same weights.", "The remaining notes are on the crystal's structure and ground state.", "The crystal's relaxation moved far from the starting structure.", "The crystal's strongest bonds, judged by their lengths, formed layers before its relaxation, and now form a three-dimensional network."]}, "run_times": {"this_property": ["r²SCAN single point, 2 runs (14 atoms): 22 s (18 k-points) and 49 s (90 k-points) on 4 vCPUs (Intel Xeon).", "r²SCAN single point with band energies (14 atoms, 18 k-points, bands at 62 k-points): 19 s on 16 vCPUs (Intel Xeon).", "r²SCAN single point with band energies, 4 runs (14 atoms, 18 k-points): from 21 s (bands at 15 k-points) to 31 s (bands at 27 k-points) on 4 vCPUs (Intel Xeon), summing to 99 s.", "r²SCAN+SOC single point with band energies (14 atoms, 18 k-points, with a search for the band edges over many further k-points): 85 s on 16 vCPUs (Intel Xeon).", "Together these used 39 vCPU-minutes."]}}